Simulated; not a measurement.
{"formula": "Fe7Co", "space_group": "P4/mmm", "property": "phonon-limited electrical resistivity", "method": {"name": "Harmonic phonons and their coupling to each spin's electrons by linear response in PBEsol, without spin–orbit coupling, and then the Boltzmann equation with the spins held in the ground state's order, whose result our own script scales to the converged plasma energies", "program": "dft", "known_error": "It leaves out magnons and disorder of the spins, and in our tests it gave 0.24 to 0.79 times the measured resistivities of seven magnets that are ordered at 300 K, and Fe's current a polarisation of 21%, against 77% measured in a film (arXiv:2412.20531)."}, "notes": ["Its metals are perfectly ordered here, and a real alloy of them may not be. The resistivity is the ordered model's. Scattering by disorder is left out, and can far outweigh the phonons', so the disordered alloy's may be many times higher.", "The mesh of phonons stands for a supercell 11 Å wide.", "The current is shared between the spins by Ziman's formula, as if only phonons scattered, and no collision flipped a spin.", "Magnons and disorder of the spins are left out. They add to the resistivity and mix the two spins' currents, the more so the nearer the ordering temperature is, which isn't calculated here.", "A magnet's phonons are interpolated plainly, with no correction from the mesh for the Fermi surface, which can put λ a fifth or more off.", "These numbers are for spins that are held in order, which can itself make directions differ. If the real crystal orders only below 300 K, or not at all, then at 300 K its current isn't polarised, and any disordered moments may scatter more than the phonons do.", "It's in PBEsol since we don't run r²SCAN's linear response on magnets.", "The remaining notes are on the crystal's structure and ground state.", "r²SCAN puts the magnetic metals Cr, Fe and Co too low in energy beside many of their compounds, so one that has been made can seem unstable, most of all where that element is among its competing phases.", "r²SCAN can give a metal moments that are too large, or that the real one lacks, and can choose the wrong order."], "caution": "Some of these results are doubtful; see the notes after them.", "structure": {"cell": {"a": 4.017, "c": 5.747}, "sites": [["Fe", "1a", 0, 0, 0], ["Fe", "1b", 0, 0, 0.5], ["Fe", "1c", 0.5, 0.5, 0], ["Fe", "4i", 0, 0.5, 0.2544], ["Co", "1d", 0.5, 0.5, 0.5]], "relaxed_in": "r²SCAN", "starting_structure": "a calculated one from the Alexandria database"}, "values": {"resistivity_300K_microohm_cm": 9.3, "current_weighted_mean_free_path_300K_nm": 11, "currents_spin_polarisation_towards_the_majority_percent": 18, "carriers_by_spin": {"majority": {"plasma_energy_eV": 4.0, "states_at_fermi_level_per_eV_per_atom": 0.71, "electron_phonon_coupling_lambda": 0.25, "transport_electron_phonon_coupling": 0.27}, "minority": {"plasma_energy_eV": 3.3, "states_at_fermi_level_per_eV_per_atom": 0.28, "electron_phonon_coupling_lambda": 0.25, "transport_electron_phonon_coupling": 0.27}}}, "ground_state": {"method": "r²SCAN", "program": "dft", "energy_above_hull_meV_per_atom": 7, "magnetic_order": "ferromagnetic"}, "notes_on_the_results": {"notes": ["The values aren't for the structure given, but for the one to which it relaxes again in PBEsol, where its volume is 5.7% smaller. The moments within its atoms' spheres are 17% below the ground state's, and its net moment is 17.67 μB per formula unit, against the ground state's 20.26.", "Any mean free path isn't scaled to the converged plasma energies, and its convergence wasn't checked. With an eighth of the points on the mesh for the Fermi surface, the resistivity differs by 7%. For any spin that carries much of the current, the full mesh's density of states is within 3% of the converged one. The phonons' own mesh wasn't refined. At q = (0.5, 0, 0), q = (0.5, 0, 0.5), q = (0.5, 0.5, 0) and q = (0.5, 0.5, 0.5) in the reciprocal axes of the cell that is given, where a distortion would double the primitive cell, the phonons are merely interpolated, so an instability there could be missed."]}, "run_times": {"this_property": ["PBEsol single point, 2 runs (8 atoms, spin-polarised): 12 s (96 k-points) and 29 s (972 k-points) on 4 vCPUs (Intel Xeon).", "PBEsol relaxation (8 atoms, 392 k-points, spin-polarised, 6 steps): 27 s on 4 vCPUs (Intel Xeon).", "PBEsol DFPT electron–phonon coupling with its ground state and Boltzmann resistivity (8 atoms, 486 k-points, 18-point q-mesh, 9,216-point fine k- and q-mesh, spin-polarised): 36 min on 60 vCPUs (Intel Xeon).", "Together these used 36 vCPU-hours."]}}